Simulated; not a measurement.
{"formula": "C6H4BF3N2Se", "space_group": "P-1", "property": "orbital make-up of the electronic states", "method": {"name": "r²SCAN+rVV10, with Löwdin's projections of the states", "program": "our DFT code", "known_error": "In our tests on 61 crystals, our DFT code and VASP agreed within 0.05 eV on a centre and 1 point on a share nine times in ten, but another choice of orbitals often changes a share by 10 to 60% of itself, and typically moves a centre by 0.1 eV, or by 0.3 for an early metal's d and 0.7 for a metal's p."}, "notes": ["Our DFT code projects the states on free atoms' orbitals, made orthogonal by Löwdin's method, and our own script averages over energy, so counts and shares are approximate.", "A shell's centre is the mean energy of the middle 80% of its filled states, over all its element's atoms, and its marks are the means around their 10% and 90% points. Its count includes its share of the bonds, so a formally empty shell has one too.", "What a shell has below the lowest energy that is counted, as in the 2s bands of N, O and F, is left out, so its count can be short.", "Energies are from the valence-band top, and states are counted down to −12 eV. A shell may have gaps between its marks, so its centre is a mean and needn't be a level. Weight in a distant band can pull a mark far out, and the centre too.", "The shares of the highest filled and the lowest empty state are means over any states that are degenerate with them. Those within 0.3 eV can differ, since a flatter band nearby can outweigh that state.", "The rest of the states lies in shells that aren't named, such as most elements' outer s, or in no orbital, as between the atoms.", "These states are calculated without spin–orbit coupling, which would split Se 4p.", "The remaining notes are on the crystal's structure and ground state.", "In a crystal of molecules, the gap in r²SCAN+rVV10 was typically 35 to 45% narrower than by G₀W₀ in our tests."], "structure": {"cell": {"a": 6.197, "b": 7.991, "c": 8.552, "alpha": 97.97, "beta": 107.63, "gamma": 104.06}, "sites": [["C", "2i", 0.0346, 0.33, 0.3277], ["C", "2i", 0.0832, 0.676, 0.8442], ["C", "2i", 0.0976, 0.7552, 0.5768], ["C", "2i", 0.3218, 0.7604, 0.9131], ["C", "2i", 0.344, 0.8413, 0.6519], ["C", "2i", 0.4516, 0.8411, 0.8172], ["H", "2i", 0.017, 0.3841, 0.0835], ["H", "2i", 0.3586, 0.0968, 0.1227], ["H", "2i", 0.416, 0.7672, 0.044], ["H", "2i", 0.444, 0.9029, 0.5803], ["B", "2i", 0.0375, 0.8121, 0.2726], ["N", "2i", 0.0381, 0.26, 0.5818], ["N", "2i", 0.2649, 0.4099, 0.4111], ["Se", "2i", 0.3439, 0.3828, 0.6207], ["F", "2i", 0.1335, 0.9945, 0.325], ["F", "2i", 0.1702, 0.2389, 0.8672], ["F", "2i", 0.2042, 0.7351, 0.2445]], "relaxed_in": "r²SCAN+rVV10", "starting_structure": "a measured one from the Crystallography Open Database"}, "values": {"filled_shells": {"C 2p": {"electrons_per_atom": 2.8, "centre_eV": -4.63, "lower_mark_eV": -9.6, "upper_mark_eV": -0.6}, "H 1s": {"electrons_per_atom": 0.7, "centre_eV": -5.37, "lower_mark_eV": -9.5, "upper_mark_eV": -2.8}, "B 2p": {"electrons_per_atom": 0.9, "centre_eV": -6.57, "lower_mark_eV": -9.1, "upper_mark_eV": -5.1}, "N 2p": {"electrons_per_atom": 3.6, "centre_eV": -4.41, "lower_mark_eV": -9.3, "upper_mark_eV": -1.4}, "Se 4p": {"electrons_per_atom": 3.1, "centre_eV": -3.47, "lower_mark_eV": -7.6, "upper_mark_eV": -0.6}, "F 2p": {"electrons_per_atom": 5.6, "centre_eV": -4.3, "lower_mark_eV": -7.1, "upper_mark_eV": -2.7}}, "shares_within_0.3_eV_of_the_valence_band_top_percent": {"C 2p": 75, "N 2p": 21, "Se 4p": 2, "F 2p": 1, "the rest": 1}, "shares_within_0.3_eV_of_the_conduction_band_bottom_percent": {"N 2p": 39, "C 2p": 34, "Se 4p": 24, "F 2p": 1, "the rest": 2}, "shares_of_the_highest_filled_state_percent": {"C 2p": 76, "N 2p": 22, "F 2p": 1, "the rest": 1}, "shares_of_the_lowest_empty_state_percent": {"N 2p": 37, "C 2p": 33, "Se 4p": 26, "F 2p": 1, "the rest": 2}}, "ground_state": {"method": "r²SCAN+rVV10", "program": "our DFT code", "energy_above_hull_meV_per_atom": 264, "magnetic_order": "none"}, "run_times": {"this_property": ["Our DFT code, r²SCAN+rVV10 single point with density of states (34 atoms, 80 k-points, 560-point k-mesh for the density of states): 87 s on 16 vCPUs (AMD EPYC)."]}}